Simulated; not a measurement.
{"formula": "RbLi2PSe4", "space_group": "I-42m", "property": "electric field gradients and quadrupole couplings", "method": {"name": "r²SCAN+rVV10", "program": "dft", "known_error": "In our tests on 74 crystals, 83 quadrupole couplings of various elements lay typically 10% from the measured ones, and within 25% four times in five, though small ones can be far off."}, "notes": ["The gradients are for atoms at rest. Vzz is the tensor's principal value of largest size. A coupling is the size of eQVzz/h, for the isotope's tabulated quadrupole moment Q (Stone, IAEA, INDC(NDS)-0833, 2021).", "The remaining notes are on the crystal's structure and ground state.", "The gap in r²SCAN+rVV10 is typically 20 to 30% too narrow, by our tests."], "structure": {"cell": {"a": 6.906, "c": 8.525}, "sites": [["Rb", "2a", 0, 0, 0], ["Li", "4d", 0, 0.5, 0.25], ["P", "2b", 0, 0, 0.5], ["Se", "8i", 0.1859, 0.1859, 0.3518]], "relaxed_in": "r²SCAN+rVV10", "starting_structure": "a calculated one from the Alexandria database"}, "values": {"sites": {"Rb": {"Vzz_1e21_V_per_m2": 0.067, "asymmetry": 0.0, "isotope": "87Rb", "quadrupole_coupling_size_MHz": 0.217, "highest_NQR_line_MHz": 0.108}, "Li": {"Vzz_1e21_V_per_m2": 0.123, "asymmetry": 0.0, "Vzz_axis": "along c", "isotope": "7Li", "quadrupole_coupling_size_MHz": 0.119, "highest_NQR_line_MHz": 0.06}, "P": {"Vzz_1e21_V_per_m2": 0.054, "asymmetry": 0.0}, "Se": {"Vzz_1e21_V_per_m2": 48.3, "asymmetry": 0.16}}}, "ground_state": {"method": "r²SCAN+rVV10", "program": "dft", "energy_above_hull_meV_per_atom": 4, "magnetic_order": "none"}, "run_times": {"this_property": ["r²SCAN+rVV10 single point with electric field gradients (8 atoms, 192 k-points): 33 s on 4 vCPUs (Intel Xeon)."]}}